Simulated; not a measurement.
{"what": "the Ga 2p XPS line, atom by atom", "series": ["the Ga 2p line in this stack, by the atom's bonds and depth, with typical atoms of the commonest and the most unlike bondings", "the Ga 2p line of Ga in each bonding at an interface, from that of the In₀.₅Ga₀.₅As there, by the stack"], "stack": "Al₂O₃ on In₀.₅Ga₀.₅As(110)", "model": "The clean cell has 262 atoms and is 11.8 × 12.5 Å in the plane. It repeats 18 Å of In₀.₅Ga₀.₅As and 12 Å of amorphous Al₂O₃, with no vacuum. The cell is a periodic stack of 18 Å of In₀.₅Ga₀.₅As(110), at its own r²SCAN lattice in the plane, and 12 Å of amorphous Al₂O₃, of about 3.2 g/cm³. The alloy is ordered, with In and Ga in alternate (110) planes, and Ga in the outer ones. The channel's two faces have 8 Ga–O, 4 As–Al, 2 Ga–H and 2 As–H bonds. The film has just enough oxygen to close every shell. The learned potentials NEP89 and PET-MAD melted the film and cooled it over about 110 ps, with restraints that kept the faces' chosen bonds, the layers and a small dipole, and kept it from crystallising. It was chosen from several such quenches for a clean gap and a weak field in the channel, in r²SCAN. r²SCAN made and undid 12 defects in it, to let it settle, and relaxed its atoms and its period. A real interface has many local structures, and this is only one model. Its faces' As was allowed to bond to the film's metal but not to O, which sets a large dipole. Six As and two Ga atoms there are threefold. In HSE06 the film's bands, and probably its defects' levels with them, lie 1.5 eV lower against the channel than on a cation-terminated (001) face, and the barrier for electrons is 1.2 eV in place of 2.8. Measured barriers are nearer the latter.", "method": "XPS binding energies by ΔSCF in VASP 6.6.1, with plane waves to 420 eV and PAW potentials, in the screened hybrid HSE06, the meta-GGA r²SCAN and the GGA PBEsol, each self-consistent. A binding energy is the total energy with one core electron taken from one atom, less the ground state's, with the atoms held. The valence electrons relax about the hole. The hole is spherical and has no spin, and the other core electrons are frozen, so there are no multiplets, spin–orbit splittings, satellites or widths. The structures were relaxed beforehand in our DFT code's HSE06. The runs have the one k-point (¼, ¼, ¼). The electron leaves the cell, and the hole's periodic images are removed by this study's own solution of Komsa and Pasquarello's model, with the layers' calculated optical permittivities. That leaves a lone hole at its nearest interface, with the thick layer on each side going on for ever, and with any layer of under 8.5 Å between them as it is. No layer has free carriers. The PAW files are Al_GW, As_GW, Ga_d, H, In_d and O. VASP's warning from BRMIX comes once, as a charged cell's run starts from neutral atoms' densities, and is harmless there. Where mixing didn't settle, a run went on by direct minimisation, and any error from FEXCP is that first try's.", "known_errors": "Against measurements, this study's HSE06 values (r²SCAN's at metals) were off on average by 0.32 eV (28.4%) in 55 shifts of atoms at interfaces or defects (with the right sign in 50 of the 51 of 0.3 eV or more), 0.33 eV (12.1%) in 16 shifts between layers (with the right sign in 16 of the 16 of 0.3 eV or more) and 0.42 eV (42% of a typical shift of 1 eV) in 38 lines counted from another element's or from a metal's Fermi level. Our marks are 25% with nine right signs in ten for each of the first two groups, and 0.5 eV for the third. By those, the first misses. Without GeO₂'s values, whose miss led us to change Ge's PAW file, the first group was 0.29 eV (26.6%) off, and the first misses. 49 more measured values have no calculated one. A measured peak's assignment to a bonding is itself often inferred, and some were measured on another shell, as Ga's and Ge's 3d. Of the shifts in the first two groups, Ga's 6 were 0.39 eV (55%) off, too small. As a test of the frozen core, HSE06's shifts between gas molecules were set against all-electron ΔSCF in PySCF: Ga 2p was, on average over 2 shifts, 0.08 eV (5%) too large. In r²SCAN, a cell of twice the area moved six shifts in three clean stacks by up to 0.04 eV (4% of a shift of 1 eV), and a 4 × 4 mesh of k-points by up to 0.01. A shift between two layers includes this model's interface dipole. Its error can only be judged from the band offsets, which have the functional's own error too. In our DFT code's HSE06 its barrier for holes from In₀.₅Ga₀.₅As into amorphous Al₂O₃, as a mean over its interfaces, is 1.04 eV (39%) over one laboratory's measurement.", "conventions": "A shift is positive where the binding energy is higher, and counts from a layer's mean line in the clean stack: Ga 2p from that of the In₀.₅Ga₀.₅As. A mean line is that of the layer's regular inner atoms, with their mean initial state and the mean screening of up to three of them. A shift's initial-state part is that of the core's Kohn–Sham level in the ground state, and its final-state part is the rest, which comes from how the hole is screened. Each binding energy is calculated as a difference from the same line in a gas. A shift uses no measured value. The valence edge of In₀.₅Ga₀.₅As is its bulk's, at the layer's middle in the clean stack, in each functional's own bands, and a crystal's includes spin–orbit coupling. Its distance from this cell's last filled level is our DFT code's, with r²SCAN's for PBEsol. A measurement from the Fermi level is higher by that level's height over the edge. An IAO charge is an atom's charge in our DFT code's intrinsic atomic orbitals, in HSE06, without the hole. Atoms keep their numbers in the clean stack. A depth counts from the plane that divides two layers, which an interface's own atoms can lie on either side of. Interface 1 is the upper (110) face of In₀.₅Ga₀.₅As under Al₂O₃. Interface 2 is the lower (110) face of In₀.₅Ga₀.₅As under Al₂O₃.", "mean_lines": [{"line": "Ga 2p", "layer": "In₀.₅Ga₀.₅As", "inner_atoms": 18, "of_which_a_hole_counts_in_the_mean": 1, "shift_eV": "the zero", "Ga 2p binding energy from the valence edge of In₀.₅Ga₀.₅As, less that of gaseous GaCl₃ from the vacuum, eV": {"HSE06": -9.52, "r²SCAN": -9.32, "PBEsol": -9.06}, "standard_deviation_of_their_initial_state_shifts_in_PBEsol_eV": 0.04, "slope_of_the_layer's_initial_state_shifts_along_z_in_PBEsol_eV_per_nm": -0.1, "part of the line that is screening by the other layers, in the continuum model, eV": 0.02}], "atoms_with_a_hole": [{"atom": "Ga100", "place": "1.2 Å into the In₀.₅Ga₀.₅As from interface 1", "bonds_angstrom": {"H110": 1.588, "As89": 2.43, "As102": 2.487, "As99": 2.501}, "iao_charge": 0.06, "Ga 2p shift, eV": {"HSE06": -0.49, "r²SCAN": -0.45, "PBEsol": -0.43}, "parts_of_PBEsol's_shift_eV": {"initial_state": -0.5, "final_state": 0.07}}, {"atom": "Ga11", "place": "1.0 Å into the In₀.₅Ga₀.₅As from interface 2", "bonds_angstrom": {"O122": 2.12, "As12": 2.422, "As23": 2.46, "As7": 2.568}, "iao_charge": 0.31, "Ga 2p shift, eV": {"HSE06": 0.56, "r²SCAN": 0.53, "PBEsol": 0.45}, "parts_of_PBEsol's_shift_eV": {"initial_state": 0.17, "final_state": 0.28}}, {"atom": "Ga4", "place": "1.1 Å into the In₀.₅Ga₀.₅As from interface 2", "bonds_angstrom": {"As6": 2.429, "As16": 2.453, "As3": 2.462}, "bond_angles_degrees": [118, 119, 119], "iao_charge": 0.26, "Ga 2p shift, eV": {"HSE06": 0.35, "r²SCAN": 0.3, "PBEsol": 0.25}, "parts_of_PBEsol's_shift_eV": {"initial_state": 0.13, "final_state": 0.12}}, {"atom": "Ga56", "place": "9.1 Å into the In₀.₅Ga₀.₅As from interface 2", "bonds_angstrom": {"As55": 2.482, "As68": 2.483, "As57": 2.484, "As45": 2.489}, "iao_charge": 0.1, "Ga 2p shift, eV": {"HSE06": 0.01, "r²SCAN": 0.01, "PBEsol": 0.01}, "parts_of_PBEsol's_shift_eV": {"initial_state": 0.01, "final_state": 0.0}}], "agreement_of_the_functionals_on_those_shifts": {"margin": 0.1, "all methods": {"on_each_atom's_sign": {"agree": 3, "disagree": 0, "too_close_to_tell": 1}, "on_each_pair's_order": {"agree": 6, "disagree": 0}}, "r²SCAN against HSE06": {"on_each_atom's_sign": {"agree": 3, "disagree": 0, "too_close_to_tell": 1}, "on_each_pair's_order": {"agree": 6, "disagree": 0}, "mean_difference": -0.01, "mean_absolute_difference_as_percent_of_the_mean_size": 8.5, "mean_absolute_difference_in_changes_between_atoms_as_percent_of_their_mean_size": 8.6}, "PBEsol against HSE06": {"on_each_atom's_sign": {"agree": 3, "disagree": 0, "too_close_to_tell": 1}, "on_each_pair's_order": {"agree": 6, "disagree": 0}, "mean_difference": -0.0375, "mean_absolute_difference_as_percent_of_the_mean_size": 19.1, "mean_absolute_difference_in_changes_between_atoms_as_percent_of_their_mean_size": 17.5}}, "PBEsol's initial-state shifts of all the Ga atoms, with no hole": [{"layer": "In₀.₅Ga₀.₅As", "bonded_to": "three As", "atoms": 2, "mean_eV": 0.13, "range_eV": [0.13, 0.13]}, {"layer": "In₀.₅Ga₀.₅As", "bonded_to": "four As", "atoms": 18, "mean_eV": 0.0, "range_eV": [-0.07, 0.06]}, {"layer": "In₀.₅Ga₀.₅As", "bonded_to": "three As and one H", "atoms": 2, "mean_eV": -0.55, "range_eV": [-0.59, -0.5]}, {"layer": "In₀.₅Ga₀.₅As", "bonded_to": "three As and one O", "atoms": 8, "mean_eV": 0.02, "range_eV": [-0.31, 0.34]}], "median minutes for one hole on 32 CPUs, with each functional starting from the last one's orbitals": {"PBEsol": 5.2, "r²SCAN": 8.6, "HSE06": 41.6}, "run_times": ["single points of the ground state in VASP, in PBEsol, then r²SCAN, then HSE06 (262 atoms): 8,737 s on 32 vCPUs (AMD EPYC).", "single points with a core hole in VASP, in PBEsol, then r²SCAN, then HSE06, 4 runs (262 atoms): 2,308 to 4,644 s each on 32 vCPUs (AMD EPYC)."]}